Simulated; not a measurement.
{"formula": "BaLaMnSe3", "space_group": "Cmcm", "property": "orbital make-up of the electronic states", "method": {"name": "r²SCAN+rVV10, with Löwdin's projections of the states", "program": "our DFT code", "known_error": "In our tests on 61 crystals, our DFT code and VASP agreed within 0.05 eV on a centre and 1 point on a share nine times in ten, but another choice of orbitals often changes a share by 10 to 60% of itself, and typically moves a centre by 0.1 eV, or by 0.3 for an early metal's d and 0.7 for a metal's p."}, "notes": ["Our DFT code projects the states on free atoms' orbitals, made orthogonal by Löwdin's method, and our own script averages over energy, so counts and shares are approximate.", "A shell's centre is the mean energy of the middle 80% of its filled states, over all its element's atoms, and its marks are the means around their 10% and 90% points. Its count includes its share of the bonds, so a formally empty shell has one too.", "Energies are from the Fermi level, and states are counted down to −12 eV, or −17 for Ba 5p, La 5d and Se 4p. A shell may have gaps between its marks, so its centre is a mean and needn't be a level. Weight in a distant band can pull a mark far out, and the centre too.", "Densities of states are of both spins, and are converged to about 5%, except beside narrow peaks and in dips. Those at the Fermi level are averaged over about 0.1 eV, so beside a steep edge they take in its tail.", "The rest of the states lies in shells that aren't named, such as most elements' outer s, or in no orbital, as between the atoms. Most metals' empty p shells aren't projected on, so their neighbours' counts and shares take in part of that weight.", "The empty d shell of Ba is projected on for the shares, and not for the counts.", "The d shells of Ba and La are wide enough to take in part of the neighbours' states, so their weight in the filled states and at the Fermi level can be too high.", "The f shell of La is empty in the free atom, so its count is mixed in from other states, and its weight in the filled states and at the Fermi level depends much on the projection.", "These states are calculated without spin–orbit coupling, which would split Ba 5p and Se 4p.", "The remaining notes are on the crystal's structure and ground state.", "Without a U, r²SCAN+rVV10 can turn an insulating sulfide or selenide with moments into a metal, as r²SCAN did GaV₄S₈ in our tests, though most such metals had no gap in HSE06 either.", "r²SCAN+rVV10 can give a metal moments that are too large, or that the real one lacks, and can choose the wrong order."], "caution": "The crystal's structure or ground state is in some doubt; see the notes after the results.", "values": {"filled_shells": {"Ba 5p": {"electrons_per_atom": 6.0, "centre_eV": -14.67, "lower_mark_eV": -15.3, "upper_mark_eV": -13.7}, "La 5d": {"electrons_per_atom": 2.1, "centre_eV": null, "lower_mark_eV": null, "upper_mark_eV": -0.3}, "La 4f": {"electrons_per_atom": 0.2, "centre_eV": -3.03, "lower_mark_eV": -4.8, "upper_mark_eV": -0.7}, "Mn 3d": {"electrons_per_atom": 5.5, "centre_eV": -3.78, "lower_mark_eV": -5.2, "upper_mark_eV": -1.8}, "Se 4p": {"electrons_per_atom": 4.9, "centre_eV": -4.16, "lower_mark_eV": -5.5, "upper_mark_eV": -2.8}}, "states_at_the_fermi_level_per_eV_per_atom": 0.41, "mean_states_per_eV_per_atom_in_ranges_from_the_fermi_level": {"−1.5 to 0 eV": 0.11, "−0.3 to 0 eV": 0.31, "0 to 0.3 eV": 0.5, "0 to 1.5 eV": 0.87}, "shares_at_the_fermi_level_percent": {"Mn 3d": 37, "La 5d": 32, "Ba 5d": 14, "Se 4p": 5, "La 4f": 4, "the rest": 7}, "states_at_the_fermi_level_per_eV_per_atom_of_its_element": {"Ba 5d": 0.35, "La 5d": 0.79, "La 4f": 0.11, "Mn 3d": 0.9, "Se 4p": 0.044}}, "structure": {"cell": {"a": 4.288, "b": 14.13, "c": 11.225}, "sites": [["Ba", "4c", 0, 0.2576, 0.25], ["La", "4a", 0, 0, 0], ["Mn", "4c", 0, 0.533, 0.25], ["Se", "4c", 0, 0.9307, 0.25], ["Se", "8f", 0, 0.3587, 0.5735]], "relaxed_in": "r²SCAN+rVV10", "starting_structure": "a calculated one from the Open Quantum Materials Database"}, "ground_state": {"method": "r²SCAN+rVV10", "program": "our DFT code", "energy_above_hull_meV_per_atom": 105, "magnetic_order": "ferromagnetic", "kind_of_order_is_decided_in_this_method": false}, "notes_on_the_results": {"notes": ["Part of La 5d lies far down, among the s bands, which pull its lower mark down to −11.4 eV, and can pull its centre too, which comes out at −4.10 eV, so neither is given as a value.", "Within 1.5 eV of the Fermi level the density of states, per eV and atom and averaged over about 0.1 eV, is highest (2.56) at the upper end of that range. Unaveraged, it is under 0.002, as in a gap or a very light band, from about −1.78 to −0.93 eV.", "The remaining notes are on the crystal's structure and ground state.", "The magnetic order is undecided, since the lowest states are too close to rank with confidence."]}, "run_times": {"this_property": ["Our DFT code, r²SCAN+rVV10 single point with density of states, 2 runs (12 atoms, 324 k-points, 1,536-point k-mesh for the density of states, spin-polarised): 2.4 to 3.4 min each on 16 vCPUs (AMD EPYC).", "Of these, the runs added for the analysis of the shells (methods run: r²SCAN+rVV10) used 38 vCPU-minutes.", "Of these, the runs added for the analysis of the Fermi level (methods run: r²SCAN+rVV10) used 54 vCPU-minutes.", "A calculation may also rest on runs that weren't added for it."]}}